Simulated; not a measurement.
{"formula": "K2SrNi(NO2)6", "space_group": "Fm-3", "property": "refractive index and optical absorption", "method": {"name": "r²SCAN+U by independent particles, moved to HSE06's gap, without excitons, local fields, phonons or spin–orbit coupling", "program": "dft", "known_error": "We have no test on magnets, and in our tests on 54 other crystals with direct gaps over 1.2 eV, it missed the refractive index measured below the gap by 3% on average."}, "notes": ["In a magnet one shift for all transitions is crude, and those within an ion's own shell, which colour many such crystals, are missing.", "The onsets share the error of HSE06's gap. In our tests on 44 magnetic insulators of 3d metals, HSE06 missed the measured gap, mostly an edge of absorption, by 0.7 eV on average, and was usually too wide.", "The remaining notes are on the crystal's structure and ground state.", "In our tests on oxides of divalent Mn or Ni, the gap in r²SCAN with a U was mostly too narrow, by up to 1.8 eV.", "r²SCAN+U can choose the wrong magnetic order, or give one to a crystal that really has none."], "caution": "The crystal's structure or ground state is in some doubt; see the notes after the results.", "structure": {"cell": {"a": 10.48}, "sites": [["K", "8c", 0.25, 0.25, 0.25], ["Sr", "4a", 0, 0, 0], ["Ni", "4b", 0.5, 0.5, 0.5], ["N", "24e", 0.3014, 0, 0], ["O", "48h", 0, 0.1015, 0.2394]], "relaxed_in": "r²SCAN+U (U = 2.4 eV on Ni)", "starting_structure": "a measured one from the Crystallography Open Database"}, "values": {"refractive_index_at_long_wavelengths": 1.67, "electronic_permittivity": 2.8, "refractive_index_at_589_nm": 1.7, "abbe_number": 32, "onset_of_direct_absorption_at_1_per_μm_eV": 3.9, "onset_above_band_gap_eV": 0.11, "onset_of_direct_absorption_at_10_per_μm_eV": 5.25, "direct_absorption_at_589_nm_per_μm": 0, "efficiency_of_an_ideal_solar_cell_0.5_μm_thick_by_direct_absorption_percent": 0.1}, "ground_state": {"method": "r²SCAN+U", "program": "dft", "energy_above_hull_meV_per_atom": 111, "magnetic_order": "ferromagnetic", "kind_of_order_is_decided_in_this_method": false}, "notes_on_the_results": {"notes": ["Every transition is moved up by 1.52 eV, which makes the least direct gap 3.84 eV, as in HSE06. The band gap in HSE06 is 3.79 eV, and without phonons nothing is absorbed between the two.", "The transition across r²SCAN+U's least direct gap, at X, is forbidden or nearly so: its Kane energy 2|p|²/m is under 0.01 eV. The first transition at that point whose mean Kane energy is 1 eV or more lies 2.05 eV higher.", "Up to 11 eV, the mean ε₂, smoothed by 0.1 eV, has peaks of 0.25 at 4.1 eV, 0.42 at 5.2 eV, 2.9 at 6.0 eV and 7.7 at 6.8 eV.", "The remaining notes are on the crystal's structure and ground state.", "The magnetic order is undecided, since the lowest states are too close to rank with confidence. The spins lie 7.4 Å or more apart and hardly couple, so they would be paramagnetic at all but the lowest temperatures.", "The gap depends on the order: in r²SCAN+U and on the same k-points, another state, with opposed spins and no net moment, has a gap that is 0.06 eV wider."]}, "run_times": {"this_property": ["HSE06 single point with band energies (22 atoms, 3×3×3 k-mesh, bands at 2 k-points, spin-polarised): 32 s on 16 vCPUs (AMD EPYC).", "r²SCAN+U single point with independent-particle optics (22 atoms, 128 k-points, 149 bands, k·p interpolation between the k-points, spin-polarised): 86 s on 4 vCPUs (AMD EPYC).", "r²SCAN+U single point with independent-particle optics (22 atoms, 128 k-points, 1 k-point for the optics, 41 empty bands, spin-polarised): 45 s on 4 vCPUs (AMD EPYC).", "Together these used 17 vCPU-minutes."]}}